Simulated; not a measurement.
{"film": "amorphous Si₄O₅N₂", "guest": "Rh", "method": "Plane-wave PAW DFT in our DFT code, at Γ, in fixed periodic cells with one added atom of the guest. Many starts were proposed by a learned potential, and r²SCAN found every structure here, with a cutoff of 330 eV, coarse grids and a held total spin. Energies are single points at those structures, with a free spin and the program's search for lower electronic states, in r²SCAN, r²SCAN+rVV10 and PBEsol at 570 eV, and in HSE06 and DD-PBE0 at 510 eV. (The cutoffs are smooth, and the program's warnings quote their upper ends, 10% higher.) Another method may prefer another site, spin or path than r²SCAN's. DD-PBE0 is PBE0 with 1/ε∞ of exact exchange, here 0.39. A full shell with a wide gap was tested for a magnetic state only in r²SCAN. There is no spin–orbit coupling, and no thermal or zero-point term. A cell's highest filled and lowest empty Kohn–Sham levels are given where they lie at the guest, shifted for its images, which can put them outside the gap.", "cells": "The film is modelled by 6 periodic cells, with no surface, which were chosen from 32 for a low energy, a wide gap and few dangling bonds. First learned NEP potentials quenched them from the melt at a median rate of about 4 K/ps and a chosen density, with springs against gas molecules, and the learned PET-MAD-S 1.6 annealed those. r²SCAN, in an earlier build of our DFT code, then aged each by keeping whichever of over 100 local disturbances lowered it, and r²SCAN+rVV10 relaxed it to zero stress. This record uses 2 of them.", "check_against_measurements": "We found no measured energy of solution or charge level to check these against. Ten ions' bonds in silica, two silicate glasses and As₂Se₃ were a mean of 3.7% from those in X-ray absorption, and mostly too long, which missed our mark of 3%. The measured ions have compensating charges nearby, which these lack, and six are in a glass of another composition.", "known_errors": "Cells scatter by a median 0.14 eV, and in 10 trials another seed's first search moved the stablest energy by a mean of 0.15 eV (each about 6% of a typical one), and at worst by 0.65 eV. In cells four times as large, 9 energies at charge +1 moved by a mean of 0.02 eV (about 1%), 16 at +2 by 0.10 eV (2%), and 10 at higher charges by 0.25 eV (5%), and at worst by 0.53 eV. About a tenth of charged sites have a potential that is centred away from the guest, and can be further off. VASP's r²SCAN, at the same structures, differed from 21 energies of solution by a mean of 0.04 eV (1.5%). A search twice as hard found a site over 0.1 eV lower for 16 of 81 charges, and ended that much higher for 3. Real films have rarer and deeper sites, and other defects, than a few small cells do, and their density may differ.", "film_alone": {"atoms_in_a_cell": {"N": 20, "O": 50, "Si": 40}, "density_g_per_cm3": 2.5, "r²SCAN_permittivity_at_Γ_as_a_median_of_three_cells": {"static": 4.71, "optical": 2.55}, "gap_at_Γ_eV": {"r²SCAN": 4.7, "r²SCAN+rVV10": 4.6, "PBEsol": 4.09, "HSE06": 5.65, "DD-PBE0": 7.7}}, "definitions": "An energy of solution is that of moving one atom from its own crystal (fcc Rh, relaxed in each semilocal method on a dense mesh), or from the vacuum, to the lowest site found in a cell. Any electrons go to or from the middle of that method's gap. A real contact sets another Fermi level, and each eV higher adds the charge × 1 eV, so a negative energy needn't mean that the metal dissolves. A charge is the whole cell's, and needn't be the guest's oxidation state. Its images are corrected by Kumagai and Oba's scheme. Charges from −1 to +3 were tried. A learned potential relaxed over 100 starts in a cell, in its voids and its bonds, and at each charge r²SCAN relaxed the lowest few and some others. In cell 2 r²SCAN also started from low sites found there for Ir. The guest replaces no atom, so a slow reaction with the film could end lower. A charge has values only if r²SCAN leaves no loose electron, hole or spin in the film in at least half of the cells, though the film's own bonds may take up or give a pair of electrons. A level under 0 or over the gap lies in a band. Two of the film's atoms count as bonded up to 0.33 Å over their covalent radii's sum, unless both are Si, Ge, B or P and they share two or more N, O or C neighbours. A bond is listed as broken or made only if their distance also changes by over 0.5 Å, and a metal's contacts with metals, Si or Ge aren't listed.", "stablest_charge_at_mid-gap": {"r²SCAN": "0", "r²SCAN+rVV10": "0", "HSE06": "0", "DD-PBE0": "0"}, "its_mean_energy_of_solution_eV": {"from_its_crystal": {"r²SCAN+rVV10": 1.85, "PBEsol": 2.39}, "from_the_free_atom": {"r²SCAN": -3.57, "r²SCAN+rVV10": -3.93, "PBEsol": -4.29, "HSE06": -2.98, "DD-PBE0": -2.72}}, "references'_moments_μB": {"the_free_atom": 3.0}, "mean_charge_levels_over_the_valence_edge_eV": {"r²SCAN": {"+3/+2": -0.92, "+2/+1": 0.03, "+1/0": 1.33, "0/−1": 2.7}, "r²SCAN+rVV10": {"+3/+2": -0.9, "+2/+1": 0.03, "+1/0": 1.35, "0/−1": 2.69}, "PBEsol": {"+3/+2": -0.86, "+2/+1": -0.12, "+1/0": 1.31, "0/−1": 2.01}, "HSE06": {"+3/+2": -0.3, "+2/+1": 0.47, "+1/0": 1.99, "0/−1": 3.48}, "DD-PBE0": {"+3/+2": 0.75, "+2/+1": 1.45, "+1/0": 3.13, "0/−1": 4.82}}, "methods_agree_on": {"the_stablest_charge": false, "the_sign_from_its_crystal": true, "the_sign_from_the_free_atom": true}, "by_charge": {"−1": {"mean_from_its_crystal_eV": {"r²SCAN": 2.19, "r²SCAN+rVV10": 2.24, "PBEsol": 2.39}, "mean_from_the_free_atom_eV": {"r²SCAN": -3.21, "r²SCAN+rVV10": -3.55, "PBEsol": -4.29, "HSE06": -2.32, "DD-PBE0": -1.75}, "r²SCAN_lowest_sites": {"cell 1": {"from_its_crystal_eV": 2.93, "charge_correction_in_that_eV": 0.33, "film's_bonds_changed": "none", "neighbours_Å": "N 2.07, N 2.10, Si 2.22, Si 2.35", "guest's_Bader_charge_e": -0.6, "cell's_moment_μB": 0, "highest_filled_level": {"over_the_film's_valence_edge_eV": 2.96, "share_on_the_guest": 0.79}, "atoms_within_3.6_Å_of_the_guest_xyz": "N -0.83 -0.14 1.89; N 0.48 -0.78 -1.89; Si -1.48 -1.48 0.71; Si -0.35 0.78 -2.19; Si -0.42 -2.26 -1.92; N -1.65 -2.46 -0.77; N -0.89 2.45 -1.71; Si 1.96 -1.65 -1.92; O -3.05 -0.86 1.15; Si -2.47 0.04 2.39; O 3.14 -1.02 -0.98; O 0.87 1.31 -3.17; Si -0.41 -0.21 3.53; O -1.59 0.24 -3.20; O -2.37 2.66 0.45; O -1.43 -2.77 1.80"}, "cell 2": {"from_its_crystal_eV": 1.46, "charge_correction_in_that_eV": 0.36, "film's_bonds_changed": {"broken": {"Si–N": 2, "Si–O": 1}, "made": {"Si–O": 1}}, "neighbours_Å": "N 1.99, Si 2.17, N 2.18, O 2.29, Si 2.42", "guest's_Bader_charge_e": -0.27, "cell's_moment_μB": 0, "highest_filled_level": {"over_the_film's_valence_edge_eV": 1.76, "share_on_the_guest": 0.52}, "lowest_empty_level": {"over_the_film's_valence_edge_eV": 4.34, "share_on_the_guest": 0.45}, "atoms_within_3.6_Å_of_the_guest_xyz": "N 0.02 -0.32 -1.97; Si 1.37 1.50 0.75; N -1.72 1.17 -0.67; O 0.05 1.42 1.80; Si 1.50 -1.88 0.26; Si -1.46 0.57 -2.22; Si 1.51 -1.03 -2.39; O 2.02 -2.13 -1.29; O 2.55 0.93 1.71; Si -1.27 1.55 2.69; O 0.68 -3.23 0.74; Si -3.01 1.77 0.21; Si 2.54 -0.55 2.41; N 1.85 3.08 0.14"}}}, "0": {"mean_from_its_crystal_eV": {"r²SCAN+rVV10": 1.85, "PBEsol": 2.43}, "mean_from_the_free_atom_eV": {"r²SCAN": -3.57, "r²SCAN+rVV10": -3.93, "PBEsol": -4.25, "HSE06": -2.98, "DD-PBE0": -2.72}, "r²SCAN_lowest_sites": {"cell 1": {"from_its_crystal_eV": 2.32, "film's_bonds_changed": {"broken": {"Si–N": 1}}, "neighbours_Å": "N 2.04, Si 2.21, N 2.32", "guest's_Bader_charge_e": -0.08, "cell's_moment_μB": 1.0, "guest's_Hirshfeld_moment_μB": 0.92, "highest_filled_level": {"over_the_film's_valence_edge_eV": 1.62, "share_on_the_guest": 0.58}, "lowest_empty_level": {"over_the_film's_valence_edge_eV": 2.62, "share_on_the_guest": 0.83}, "atoms_within_3.6_Å_of_the_guest_xyz": "N -0.69 0.48 1.86; Si -1.63 -1.46 0.30; N 0.27 -0.48 -2.26; O -2.94 -0.54 0.80; N -1.83 -2.24 -1.23; Si -2.39 0.38 2.05; Si -0.61 -2.04 -2.37; Si -0.48 0.91 -3.10; Si 1.76 -1.47 -2.38; N -0.95 2.36 -2.22; O 2.94 -0.96 -1.38; O -1.67 -2.70 1.38; Si -0.60 0.03 3.50"}, "cell 2": {"film's_bonds_changed": {"broken": {"Si–N": 1}}, "neighbours_Å": "N 2.02, Si 2.23, O 2.34", "guest's_Bader_charge_e": -0.06, "cell's_moment_μB": 1.0, "guest's_Hirshfeld_moment_μB": 0.87, "highest_filled_level": {"over_the_film's_valence_edge_eV": 0.86, "share_on_the_guest": 0.78}, "lowest_empty_level": {"over_the_film's_valence_edge_eV": 2.14, "share_on_the_guest": 0.79}, "atoms_within_3.6_Å_of_the_guest_xyz": "N -1.73 0.67 -0.79; Si 0.74 2.01 0.61; O 2.01 -0.64 1.03; O -1.06 -2.60 0.54; O 1.86 -2.02 -1.02; O 1.35 1.66 2.09; Si -2.90 -0.60 -0.71; O 1.90 2.63 -0.32; Si 2.31 0.39 2.32; Si -1.85 1.93 -1.94; O -3.06 -1.04 0.86; O -0.23 3.28 0.94; Si 2.96 -1.71 0.14; O -0.44 2.19 -2.75"}}}, "+1": {"mean_from_its_crystal_eV": {"r²SCAN": 2.85, "r²SCAN+rVV10": 2.8, "PBEsol": 3.16}, "mean_from_the_free_atom_eV": {"r²SCAN": -2.55, "r²SCAN+rVV10": -2.98, "PBEsol": -3.51, "HSE06": -2.14, "DD-PBE0": -2.0}, "r²SCAN_lowest_sites": {"cell 1": {"from_its_crystal_eV": 3.25, "charge_correction_in_that_eV": 0.31, "film's_bonds_changed": "none", "neighbours_Å": "N 2.14, N 2.19, O 2.26, N 2.42, Si 2.45", "guest's_Bader_charge_e": 0.44, "cell's_moment_μB": 0.0, "highest_filled_level": {"over_the_film's_valence_edge_eV": 0.61, "share_on_the_guest": 0.86}, "lowest_empty_level": {"over_the_film's_valence_edge_eV": 2.14, "share_on_the_guest": 0.67}, "atoms_within_3.6_Å_of_the_guest_xyz": "N -0.14 1.38 -1.63; N -0.28 -1.26 1.76; O -1.59 1.54 0.46; N 1.01 -1.53 -1.59; Si 0.28 -0.17 -2.43; Si -1.83 1.58 -1.20; Si -1.11 -2.62 1.02; O -2.80 0.33 -1.55; Si -1.92 -0.95 2.54; N -1.05 -3.19 -0.58; O -1.00 -0.69 -3.30; Si 0.18 -3.07 -1.76; Si -2.87 1.49 1.47; O -2.59 -1.96 1.45"}, "cell 2": {"from_its_crystal_eV": 2.45, "charge_correction_in_that_eV": 0.29, "film's_bonds_changed": {"broken": {"Si–N": 3, "Si–O": 1}, "made": {"Si–N": 1, "Si–O": 2}}, "neighbours_Å": "N 1.94, N 2.10, Si 2.31", "guest's_Bader_charge_e": 0.34, "cell's_moment_μB": 2.0, "guest's_Hirshfeld_moment_μB": 1.42, "highest_filled_level": {"over_the_film's_valence_edge_eV": -0.54, "share_on_the_guest": 0.35}, "lowest_empty_level": {"over_the_film's_valence_edge_eV": 0.83, "share_on_the_guest": 0.77}, "atoms_within_3.6_Å_of_the_guest_xyz": "N 1.30 -1.43 0.01; N -1.81 1.05 -0.12; Si 1.45 1.05 1.46; O 0.20 1.11 2.49; Si -2.43 1.03 -1.69; O 1.24 0.76 -2.85; Si 2.16 -1.91 -1.45; N 0.27 2.84 -1.51; O 2.55 0.15 2.24; Si -2.95 1.37 1.12; N 2.13 2.59 0.97; O -1.40 1.41 -2.89; O -1.20 -1.66 -2.87; Si 0.15 1.98 -2.95; Si 2.08 -2.80 0.84"}}}, "+2": {"mean_from_its_crystal_eV": {"r²SCAN": 5.17, "r²SCAN+rVV10": 5.07, "PBEsol": 5.33}, "mean_from_the_free_atom_eV": {"r²SCAN": -0.23, "r²SCAN+rVV10": -0.72, "PBEsol": -1.35, "HSE06": 0.21, "DD-PBE0": 0.4}, "r²SCAN_lowest_sites": {"cell 1": {"from_its_crystal_eV": 4.93, "charge_correction_in_that_eV": 1.16, "film's_bonds_changed": {"broken": {"Si–N": 1}, "made": {"Si–O": 1}}, "neighbours_Å": "N 1.98, N 2.24, N 2.25, O 2.67", "guest's_Bader_charge_e": 0.83, "cell's_moment_μB": 1.0, "guest's_Hirshfeld_moment_μB": 0.76, "highest_filled_level": {"over_the_film's_valence_edge_eV": -0.82, "share_on_the_guest": 0.78}, "lowest_empty_level": {"over_the_film's_valence_edge_eV": 0.53, "share_on_the_guest": 0.66}, "atoms_within_3.6_Å_of_the_guest_xyz": "N -0.28 -1.31 1.46; N 0.56 -1.33 -1.72; N -0.50 1.44 -1.66; Si -0.12 -0.01 -2.65; O -2.02 1.68 0.42; Si -1.42 -2.47 0.94; Si -2.20 1.69 -1.22; O 0.38 0.49 3.27; Si -0.21 -1.01 3.19; N -1.46 -3.02 -0.68; Si -0.25 -2.92 -1.86; O -3.12 0.41 -1.62; O -2.87 -1.73 1.32"}, "cell 2": {"from_its_crystal_eV": 5.42, "charge_correction_in_that_eV": 1.24, "film's_bonds_changed": {"broken": {"Si–N": 3, "Si–O": 1}, "made": {"Si–N": 1, "Si–O": 2}}, "neighbours_Å": "N 1.88, N 2.01, Si 2.37", "guest's_Bader_charge_e": 0.53, "cell's_moment_μB": 1.0, "guest's_Hirshfeld_moment_μB": 0.87, "lowest_empty_level": {"over_the_film's_valence_edge_eV": -1.18, "share_on_the_guest": 0.38}}}}, "+3": {"mean_from_its_crystal_eV": {"r²SCAN": 8.44, "r²SCAN+rVV10": 8.27, "PBEsol": 8.24}, "mean_from_the_free_atom_eV": {"r²SCAN": 3.03, "r²SCAN+rVV10": 2.48, "PBEsol": 1.56, "HSE06": 3.34, "DD-PBE0": 3.5}, "r²SCAN_lowest_sites": {"cell 1": {"from_its_crystal_eV": 8.47, "charge_correction_in_that_eV": 2.71, "film's_bonds_changed": {"broken": {"Si–N": 1}, "made": {"Si–O": 1}}, "neighbours_Å": "N 1.96, N 2.21, N 2.22, O 2.43", "guest's_Bader_charge_e": 1.09, "cell's_moment_μB": 2.0, "guest's_Hirshfeld_moment_μB": 1.31, "lowest_empty_level": {"over_the_film's_valence_edge_eV": -1.56, "share_on_the_guest": 0.81}, "atoms_within_3.6_Å_of_the_guest_xyz": "N -0.14 -1.25 1.50; N -0.31 1.43 -1.65; N 0.74 -1.26 -1.67; O -1.77 1.61 0.44; Si 0.07 0.02 -2.69; Si -2.02 1.71 -1.22; Si -1.27 -2.48 1.00; N -1.28 -2.95 -0.63; O -2.90 0.40 -1.58; Si -0.06 -2.88 -1.81; O 0.55 0.51 3.33; Si -0.03 -0.97 3.29; O -2.68 -1.70 1.38"}, "cell 2": {"from_its_crystal_eV": 8.41, "charge_correction_in_that_eV": 2.75, "film's_bonds_changed": {"broken": {"Si–N": 2, "Si–O": 1}, "made": {"Si–O": 2}}, "neighbours_Å": "N 1.85, N 1.86, N 2.01, O 2.67", "guest's_Bader_charge_e": 0.87, "cell's_moment_μB": 0, "lowest_empty_level": {"over_the_film's_valence_edge_eV": -1.22, "share_on_the_guest": 0.45}}}}}, "doubts": ["Some of these results are doubtful; see the notes after them."], "notes_on_the_results": {"doubts": ["No lower charge than the stablest was tried.", "At charge +1, the cells' sites rank quite differently in PBEsol than in r²SCAN, so the mean there is probably too high, and its levels unsure.", "At charge +2 in cell 2, the program questions the state or energy in HSE06 and DD-PBE0 (changed_orbitals).", "At charge +2, the cells' sites rank quite differently in DD-PBE0 than in r²SCAN, so the mean there is probably too high, and its levels unsure.", "At charge +3 in cell 1, the program questions the state or energy in PBEsol (changed_orbitals)."]}, "run_times": ["the guest's starting places, by geometry alone, 2 runs: 9 s each on 4 vCPUs (AMD EPYC).", "relaxations with a learned potential, and not DFT, 20 runs (111 atoms): 5 to 32 s each on one shared H100.", "relaxations at each charge, in r²SCAN at the searches' cutoff, in our DFT code (111 atoms): 4,323 s on 16 vCPUs (Intel Xeon 6975P-C).", "single points in r²SCAN, then r²SCAN+rVV10, then PBEsol, with the search for lower states, in our DFT code, 12 runs (110 to 111 atoms): 59 to 713 s each on 8 vCPUs (AMD EPYC, AMD EPYC 9755, Intel Xeon).", "single points in HSE06, then DD-PBE0, with the search for lower states, in our DFT code, 2 runs (110 atoms): 13 s each on one H200.", "relaxations of the film with the guest taken out, in r²SCAN at the searches' cutoff, in our DFT code, 3 runs (110 atoms): 185 to 1,339 s each on 4 vCPUs (AMD EPYC 9755, Intel Xeon).", "single points in HSE06, then DD-PBE0, with the search for lower states, in our DFT code, 10 runs (111 atoms): 30 to 66 s each on one H100.", "relaxations at each charge, in r²SCAN at the searches' cutoff, in our DFT code (111 atoms): 254 s on one H100.", "relaxations at each charge, in r²SCAN at the searches' cutoff, in our DFT code, 5 runs (111 atoms): 208 to 464 s each on 4 vCPUs (AMD EPYC 9755).", "single points in r²SCAN, with the search for lower states, in our DFT code, 2 runs (110 atoms): 115 to 232 s each on 8 vCPUs (AMD EPYC 9755).", "the free atom in r²SCAN, in our DFT code (1 atoms): 34 s on 8 vCPUs (AMD EPYC).", "the free atom in r²SCAN+rVV10, in our DFT code (1 atoms): 91 s on 8 vCPUs (Intel Xeon).", "the free atom in PBEsol, in our DFT code (1 atoms): 21 s on 8 vCPUs (AMD EPYC).", "the free atom in HSE06, in our DFT code (1 atoms): 59 s on 8 vCPUs (Intel Xeon).", "the free atom in DD-PBE0, in our DFT code (1 atoms): 74 s on 8 vCPUs (AMD EPYC).", "the guest's own crystal, relaxed in r²SCAN, in our DFT code (1 atoms): 12 s on 8 vCPUs (AMD EPYC).", "the guest's own crystal, relaxed in r²SCAN+rVV10, in our DFT code (1 atoms): 25 s on 8 vCPUs (Intel Xeon).", "the guest's own crystal, relaxed in PBEsol, in our DFT code (1 atoms): 13 s on 8 vCPUs (AMD EPYC)."]}